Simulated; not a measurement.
{"title": "The residual resistivity of CoSi (B20) with Ge on sites of Si, 3.1 for each 100 of all its sites, which is 6% of its Si sites: a null result", "composition, at.%": {"Co": 50.0, "Si": 46.9, "Ge": 3.1}, "the perfect crystal": "CoSi (B20), P2_13 (198)", "series": ["The residual resistivity of CoSi (B20) with Ge on sites of Si", "The residual resistivity of CoSi (B20) with defects, about 3 for each 100 of all the crystal's sites", "The residual resistivity of silicides with Ge on sites of Si, about 3 for each 100 of all the crystal's sites"], "method": "The Kubo–Greenwood formula, summed by our own script on the levels and velocities of plane-wave PAW DFT in VASP 6.6.1, in r²SCAN, PBEsol and LDA, all on structures that PBEsol relaxed at 400 eV on 2×2×2 k-points. Each method has one self-consistent run on each cell, on 8 other inequivalent k-points, at 400 eV, with a Gaussian smearing of 0.1 eV and the PBE PAW datasets Si, Co and Ge. These cells have no spin, since PBEsol, begun with parallel moments, had kept none over 0.15 μB by the end of its relaxation, though its iterations can lose weak ones. A periodic cell conducts perfectly by itself, so each one's conductivity, as a mean over directions, was summed with an added scattering rate η of 0.1 to 0.5 eV (a Lorentzian's half width), and fitted to 1/(ρ + aη) + cη. The result is the cells' mean ρ, and the extrapolation is our own. The atoms are at rest, so it leaves out phonons, as well as grain boundaries, surfaces, spin–orbit coupling and localisation beyond the cell.", "structures found by": "Three supercells of different shapes each had 96 Co and 96 Si sites. In each, 6 random Si atoms were replaced by Ge. Each cell was shaken and relaxed on the learned potential PET-MAD, and PBEsol then relaxed its atoms and its cell. The disorder is frozen in, and wasn't annealed. We didn't calculate whether the crystal would hold so much, or would hold it in this form, so a real film may instead have other defects, clusters or a second phase.", "our tests": "We compared about 680 of our results with about 3 defects for each 100 sites, in PBEsol, with the dilute limit by another method and program, which they needn't match exactly. In hosts with ample carriers, about 530 defects with no spin gave a median of 0.99 times that limit, with four fifths between 0.78 and 1.22 times, and all between 0.3 and 2.5. Another 70 weak scatterers, whose limit is under 5 µΩ·cm, gave 0.8 to 2.3 times, and 34 that were run with spin 0.2 to 1.9. In semimetals and other hosts with few carriers, 46 gave 0.1 to 3.3 times. That leaves out the cases that we call unresolved and ten whose guests lay in another place, and no larger amount was compared. The functionals share these errors, so their spread is no bound on them.", "lab check": "This method narrowly passed its lab check on crystals. r²SCAN (or PBEsol, for three with moments) was off by a factor of 1.32 on average, where our limit for passing is 1.35, against the measured residual resistivities of 21 crystals with 2 to 26% of vacancies or solutes. It gave 0.6 to 1.3 times the measured value, but 3.5 times for one nitride whose perfect crystal is unstable. It put in the right order all ten pairs that differ only in amount, and whose measured values differ by over 20%. None had interstitials or exchanged atoms, and none was of NiAl, TiN, Ru, Mo, Rh or Ir.", "results": {"r²SCAN": {"the residual resistivity, in µΩ·cm": null, "what the fit gave, which isn't to be taken as the resistivity, µΩ·cm": 353, "the same for the perfect crystal, which should give zero, µΩ·cm": 372.5, "states at the Fermi level, per eV and atom": 0.16, "the perfect crystal's states there": 0.15}, "PBEsol": {"the residual resistivity, in µΩ·cm": null, "what the fit gave, which isn't to be taken as the resistivity, µΩ·cm": 306, "the same for the perfect crystal, which should give zero, µΩ·cm": 312.2, "states at the Fermi level, per eV and atom": 0.17, "the perfect crystal's states there": 0.16}, "LDA": {"the residual resistivity, in µΩ·cm": null, "what the fit gave, which isn't to be taken as the resistivity, µΩ·cm": 288, "the same for the perfect crystal, which should give zero, µΩ·cm": 290.7, "states at the Fermi level, per eV and atom": 0.17, "the perfect crystal's states there": 0.17}}, "the relaxed cells, in PBEsol": {"density, g/cm³": 7.01, "the perfect crystal's density, g/cm³": 6.85, "swelling over the perfect crystal with as many sites, % by volume (unsure by 0.5 points or more)": 0.8, "the largest principal strain of any cell against the perfect crystal, at equal volumes, % (unsure by up to 2 points)": 0.1, "rms move of the atoms from their sites, Å": 0.02, "shortest and typical distance from an atom of the first element to the nearest of the second, Å": {"Ge–Ge": [2.75, 3.68], "Ge–Si": [2.72, 2.73], "Ge–Co": [2.32, 2.34], "Si–Si": [2.69, 2.71], "Si–Co": [2.26, 2.3], "Co–Co": [2.64, 2.68]}}, "the first cell": {"vectors, Å": [[0.003, -8.794, -8.794], [-0.003, -8.791, 8.79], [-13.191, 0.0, 0.005]], "atoms, Å": [["Si", -5.09, -9.48, 3.7], ["Si", -5.92, -12.48, 1.51], ["Si", -8.11, -11.68, 2.89], ["Si", -7.29, -10.3, 0.69], ["Si", -5.1, -5.09, -0.68], ["Si", -5.91, -8.11, -2.88], ["Si", -8.11, -7.28, -1.5], ["Si", -7.3, -5.9, -3.69], ["Si", -5.09, -5.09, 3.71], ["Si", -5.91, -8.1, 1.51], ["Si", -8.11, -7.29, 2.89], ["Si", -7.29, -5.91, 0.69], ["Si", -5.1, -13.85, -0.71], ["Si", -5.92, -8.09, 5.88], ["Si", -8.11, -7.28, 7.28], ["Si", -7.29, -5.91, 5.08], ["Si", -5.92, -3.71, -2.88], ["Si", -8.12, -2.89, -1.51], ["Si", -7.3, -10.3, 5.08], ["Si", -5.09, -9.51, -5.07], ["Si", -5.91, -3.72, 1.51], ["Si", -8.11, -2.9, 2.89], ["Si", -7.32, -1.54, 0.7], ["Si", -5.09, -9.48, -0.69], ["Si", -5.91, -12.5, -2.89], ["Si", -8.1, -11.68, -1.51], ["Si", -7.28, -10.31, -3.7], ["Si", -5.12, -13.86, 3.72], ["Si", -8.12, -7.28, -5.89], ["Si", -7.3, -14.68, 0.68], ["Si", -0.69, -9.48, 3.71], ["Si", -3.73, -11.66, 2.9], ["Si", -2.9, -10.28, 0.68], ["Si", -0.69, -5.09, -0.68], ["Si", -1.5, -8.11, -2.88], ["Si", -3.72, -7.29, -1.49], ["Si", -0.69, -5.09, 3.7], ["Si", -1.51, -8.1, 1.51], ["Si", -3.71, -7.28, 2.89], ["Si", -2.89, -5.9, 0.7], ["Si", -0.66, -13.88, -0.73], ["Si", -1.5, -8.1, 5.89], ["Si", -3.69, -7.28, 7.26], ["Si", -2.89, -5.9, 5.08], ["Si", -0.68, -0.69, -0.69], ["Si", -1.5, -3.69, -2.87], ["Si", -3.7, -2.9, -1.51], ["Si", -2.89, -10.29, 5.08], ["Si", -0.7, -9.48, -5.09], ["Si", -1.51, -3.71, 1.51], ["Si", -3.7, -2.9, 2.9], ["Si", -2.87, -1.52, 0.71], ["Si", -0.69, -9.47, -0.69], ["Si", -1.5, -12.5, -2.9], ["Si", -3.71, -11.67, -1.52], ["Si", -2.89, -10.31, -3.71], ["Si", -0.66, -5.1, -5.08], ["Si", -1.48, -8.12, -7.28], ["Si", -3.7, -7.29, -5.89], ["Si", -9.48, -9.48, 3.71], ["Si", -10.3, -12.5, 1.51], ["Si", -12.48, -11.66, 2.9], ["Si", -11.67, -10.29, 0.69], ["Si", -9.49, -5.09, -0.69], ["Si", -10.29, -8.09, -2.87], ["Si", -12.5, -7.28, -1.5], ["Si", -11.67, -5.9, -3.7], ["Si", -9.48, -5.09, 3.7], ["Si", -10.3, -8.1, 1.51], ["Si", -12.5, -7.28, 2.89], ["Si", -11.68, -5.91, 0.69], ["Si", -9.48, -13.88, -0.69], ["Si", -10.3, -8.1, 5.9], ["Si", -12.49, -7.29, 7.28], ["Si", -11.68, -5.91, 5.08], ["Si", -9.49, -0.69, -0.69], ["Si", -10.3, -3.71, -2.89], ["Si", -12.5, -2.89, -1.5], ["Si", -11.68, -10.3, 5.09], ["Si", -9.47, -9.49, -5.1], ["Si", -10.3, -3.72, 1.51], ["Si", -12.5, -2.91, 2.88], ["Si", -11.68, -1.51, 0.69], ["Si", -9.48, -9.48, -0.69], ["Si", -10.28, -12.52, -2.89], ["Si", -12.5, -11.68, -1.5], ["Si", -9.48, -5.09, -5.08], ["Si", -10.3, -8.1, -7.29], ["Si", -12.48, -7.29, -5.9], ["Si", -11.67, -14.7, 0.69], ["Co", -8.16, -12.54, 0.64], ["Co", -7.24, -9.43, 2.84], ["Co", -5.04, -10.34, 1.56], ["Co", -5.97, -11.62, 3.76], ["Co", -8.16, -8.16, -3.75], ["Co", -7.25, -5.04, -1.55], ["Co", -5.07, -5.95, -2.81], ["Co", -5.96, -7.24, -0.63], ["Co", -8.16, -8.15, 0.64], ["Co", -7.24, -5.04, 2.84], ["Co", -5.04, -5.96, 1.56], ["Co", -5.96, -7.23, 3.75], ["Co", -8.16, -8.15, 5.03], ["Co", -7.24, -13.82, -1.57], ["Co", -5.03, -14.74, -2.84], ["Co", -5.97, -15.98, -0.67], ["Co", -8.16, -3.76, -3.75], ["Co", -7.27, -9.43, 7.22], ["Co", -5.05, -10.36, 5.92], ["Co", -5.98, -2.87, -0.63], ["Co", -8.16, -3.77, 0.64], ["Co", -7.25, -9.46, -5.94], ["Co", -5.03, -1.6, 1.59], ["Co", -5.96, -11.64, -5.03], ["Co", -8.15, -12.56, -3.76], ["Co", -7.24, -9.43, -1.55], ["Co", -5.04, -10.36, -2.83], ["Co", -5.97, -11.62, -0.64], ["Co", -8.18, -16.95, 0.63], ["Co", -7.25, -13.83, 2.84], ["Co", -5.06, -14.71, 1.58], ["Co", -5.96, -7.22, -5.0], ["Co", -3.8, -12.51, 0.62], ["Co", -2.84, -9.43, 2.84], ["Co", -0.62, -10.31, 1.56], ["Co", -1.56, -11.61, 3.79], ["Co", -3.77, -8.18, -3.75], ["Co", -2.84, -5.02, -1.52], ["Co", -0.61, -5.95, -2.82], ["Co", -1.56, -7.23, -0.64], ["Co", -3.76, -8.15, 0.65], ["Co", -2.84, -5.04, 2.84], ["Co", -0.64, -5.96, 1.56], ["Co", -1.56, -7.24, 3.75], ["Co", -3.76, -8.15, 5.03], ["Co", -2.83, -13.81, -1.59], ["Co", -0.63, -5.96, 5.94], ["Co", -1.53, -16.04, -0.66], ["Co", -3.78, -12.51, 5.04], ["Co", -2.8, -9.43, 7.21], ["Co", -0.63, -10.35, 5.95], ["Co", -1.55, -2.83, -0.63], ["Co", -3.76, -3.75, 0.64], ["Co", -2.84, -9.44, -5.95], ["Co", -0.63, -1.57, 1.56], ["Co", -1.55, -11.63, -5.04], ["Co", -3.76, -12.55, -3.76], ["Co", -2.84, -9.42, -1.56], ["Co", -0.67, -10.35, -2.83], ["Co", -1.56, -11.61, -0.67], ["Co", -3.71, -8.18, -8.16], ["Co", -2.85, -13.81, 2.86], ["Co", -0.59, -14.77, 1.56], ["Co", -1.54, -7.25, -5.05], ["Co", -12.51, -12.55, 0.63], ["Co", -11.63, -9.43, 2.84], ["Co", -9.43, -10.35, 1.56], ["Co", -10.35, -11.63, 3.76], ["Co", -12.56, -8.12, -3.75], ["Co", -11.63, -5.03, -1.55], ["Co", -9.43, -5.95, -2.83], ["Co", -10.35, -7.23, -0.63], ["Co", -12.55, -8.14, 0.64], ["Co", -11.63, -5.05, 2.84], ["Co", -9.43, -5.96, 1.56], ["Co", -10.35, -7.24, 3.76], ["Co", -12.55, -8.15, 5.03], ["Co", -11.62, -13.83, -1.57], ["Co", -9.43, -5.96, 5.95], ["Co", -10.35, -16.02, -0.65], ["Co", -12.55, -12.55, 5.04], ["Co", -11.63, -9.43, 7.23], ["Co", -9.44, -10.35, 5.95], ["Co", -10.35, -2.84, -0.64], ["Co", -12.55, -3.76, 0.64], ["Co", -11.62, -9.43, -5.98], ["Co", -9.44, -1.57, 1.56], ["Co", -10.33, -11.65, -5.05], ["Co", -12.56, -12.58, -3.76], ["Co", -11.63, -9.41, -1.52], ["Co", -9.41, -10.36, -2.82], ["Co", -10.35, -11.63, -0.65], ["Co", -12.54, -16.95, 0.63], ["Co", -11.62, -13.82, 2.84], ["Co", -9.43, -14.75, 1.56], ["Co", -10.35, -7.24, -5.03], ["Ge", -5.09, -9.49, 8.08], ["Ge", -5.9, -8.09, -7.28], ["Ge", -1.49, -12.47, 1.51], ["Ge", -2.89, -5.9, -3.69], ["Ge", -2.89, -14.7, 0.68], ["Ge", -11.68, -10.3, -3.7]]}, "notes_on_the_results": {"doubts": ["This method couldn't resolve the resistivity, so none is given. The perfect crystal should give zero, but on average over the functionals it gives over half as much as these cells, as the fit can take low transitions between a crystal's own bands for scattering."]}, "run_times": ["relaxations with the learned potential PET-MAD, and not DFT, 4 runs (192 atoms): 26 to 49 s each on 4 vCPUs (AMD EPYC).", "PBEsol test for moments, in VASP, 4 runs (192 atoms): 814 to 2,254 s each on 32 vCPUs (AMD EPYC, Intel Xeon).", "PBEsol relaxation, in VASP, 4 runs (192 atoms): 412 to 1,229 s each on 32 vCPUs (AMD EPYC, Intel Xeon).", "r²SCAN single point with optical matrix elements, in VASP, 6 runs (192 atoms): 1,321 to 2,428 s each on 32 vCPUs (AMD EPYC, Intel Xeon).", "PBEsol single point with optical matrix elements, in VASP, 6 runs (192 atoms): 1,050 to 1,956 s each on 32 vCPUs (AMD EPYC, Intel Xeon).", "LDA single point with optical matrix elements, in VASP, 6 runs (192 atoms): 865 to 2,447 s each on 32 vCPUs (AMD EPYC, Intel Xeon)."]}